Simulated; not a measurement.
{"material": "amorphous Ga₄₀Sn₃₃In₂₇ oxide", "nominal_atomic_percent": {"Ga": 15.01, "In": 10.13, "O": 62.48, "Sn": 12.38}, "how_its_cells_were_made": "The learned potential PET-MAD-S 1.6 cooled 6 melts of about 98 atoms (starting temperature 3500 to 4100 K) at 76 to 90 K/ps, with its pressure corrected to DFT's, to 45% of their starting temperature, and then to 300 K in a few ps. VASP, in r²SCAN+rVV10 without spin, then relaxed each glass's atoms and volume at 0 K. Springs kept the hot anions from pairing. So fast a quench leaves more disorder than a real glass has, and the composition may really crystallise or unmix.", "cell": "Number 1 of 6. One cell's values scatter about the glass's.", "atoms_in_the_cell": {"Ga": 14, "In": 10, "O": 60, "Sn": 12}, "structure": {"method": "A learned potential's quench, last relaxed in r²SCAN+rVV10 by our DFT code.", "cubic_cell_side_angstrom": 10.653, "positions_angstrom": {"Ga": [[5.03, 7.59, 10.27], [9.49, 6.58, 6.87], [10.56, 2.86, 6.47], [9.82, 7.05, 9.82], [2.16, 1.86, 3.06], [1.76, 7.56, 5.62], [1.9, 10.65, 7.48], [8.93, 4.05, 9.09], [7.47, 8.71, 0.34], [2.34, 7.78, 9.07], [5.73, 4.5, 1.34], [8.98, 7.74, 4.39], [7.7, 9.05, 7.83], [6.69, 5.22, 5.73]], "In": [[7.04, 2.12, 7.22], [8.56, 5.31, 1.66], [9.62, 1.03, 8.78], [3.27, 10.0, 4.72], [7.86, 1.69, 0.93], [1.19, 3.89, 1.04], [9.59, 2.35, 3.59], [3.27, 2.66, 7.11], [4.41, 1.6, 9.97], [5.23, 10.55, 1.88]], "O": [[9.67, 1.19, 1.97], [9.95, 9.25, 3.55], [3.53, 8.25, 5.87], [9.2, 8.03, 0.62], [2.1, 3.74, 3.11], [6.72, 8.44, 9.38], [5.96, 0.91, 5.76], [7.35, 3.6, 1.54], [8.75, 0.96, 4.95], [0.81, 3.82, 9.74], [1.84, 6.84, 7.42], [9.16, 7.84, 8.22], [4.67, 3.55, 0.07], [1.46, 3.62, 6.91], [3.91, 6.5, 2.61], [8.06, 6.42, 5.73], [1.19, 5.98, 1.99], [4.2, 7.75, 8.61], [5.78, 8.42, 1.2], [1.8, 9.51, 8.92], [9.07, 2.51, 10.11], [7.85, 0.22, 8.07], [4.07, 3.44, 5.31], [0.81, 1.24, 4.21], [2.06, 5.79, 4.81], [10.56, 7.01, 5.4], [9.39, 6.36, 3.23], [5.65, 5.86, 10.44], [2.09, 8.47, 3.76], [4.99, 9.33, 3.64], [3.4, 4.58, 8.33], [8.93, 5.51, 10.3], [1.21, 9.33, 1.33], [1.25, 9.42, 6.05], [7.36, 8.46, 3.74], [4.96, 3.78, 2.92], [7.15, 3.88, 8.56], [9.09, 2.72, 7.5], [8.77, 9.21, 5.86], [3.69, 10.58, 0.45], [7.95, 10.16, 1.27], [6.65, 5.95, 2.29], [10.44, 10.61, 10.31], [10.12, 3.83, 4.96], [1.78, 1.8, 1.25], [6.86, 3.45, 5.37], [5.3, 6.23, 4.85], [3.14, 0.69, 6.34], [6.59, 0.99, 3.2], [6.08, 0.94, 0.28], [5.09, 2.44, 8.13], [0.96, 6.68, 9.79], [5.81, 5.73, 7.33], [0.24, 0.93, 7.01], [10.15, 3.98, 2.32], [3.21, 7.7, 0.2], [10.03, 5.17, 7.87], [2.48, 1.33, 8.96], [3.79, 1.1, 3.47], [6.35, 8.86, 6.53]], "Sn": [[1.42, 5.09, 8.36], [4.99, 7.45, 6.81], [5.3, 4.51, 8.98], [5.68, 7.46, 3.11], [7.11, 10.19, 4.83], [9.91, 9.85, 1.6], [2.26, 7.65, 1.95], [5.45, 2.31, 4.29], [1.78, 0.15, 10.59], [3.65, 4.93, 3.96], [0.36, 5.29, 3.79], [10.37, 10.39, 5.22]]}}, "density": {"method": "The volume that VASP's r²SCAN+rVV10 gave after the learned potential's quench.", "known_error": "It was 4% from the measured density (root mean square) in 45 oxide glasses and dense films.", "g_per_cm3": 6.19}, "thermal_conductivity": {"method": "Calculated by the harmonic theory of Allen and Feldman, in r²SCAN+rVV10 without spin, by our plane-wave PAW DFT code. That relaxed the cell's atoms again at its volume, to 0.003 eV/Å, and found its force constants by perturbation theory, at 500 eV and Γ. They were interpolated to 4×4×4 wavevectors, with the long-ranged forces of the Born charges. A mode's diffusivity sums its couplings to the others by the heat flux, and we gave that sum's delta function a Gaussian's standard deviation of 1.1 meV, which is four spacings of the lower half of the modes. The modes have Bose–Einstein statistics, and the structure is frozen at every temperature. Anharmonicity, the long free paths of sound waves, any electrons' heat and a film's interfaces are left out.", "known_error": "It usually reads low, and it failed its check on films. For about 55 bulk oxide glasses at room temperature, it gave a median 0.8 of the measured value, and 0.65 to 1.1 for eight in ten. About a quarter of those were measured as diffusivities, which we multiplied by our own heat capacities. For 19 oxide and nitride films the median was 0.8 too, but that range was 0.5 to 1.6, and it predicted the changes between one laboratory's films no better than assuming none. In–Zn and In–Ga–Zn oxides read 0.45 to 0.75, and no oxide of Hf or Zr could be checked. Other temperatures are nearly unchecked, and the cold values can be much lower still, as Si₃N₄'s was at 100 K.", "at_300_k_w_per_m_k": 0.839, "along_x_y_and_z_at_300_k_w_per_m_k": [0.856, 0.843, 0.817], "by_temperature_w_per_m_k": {"100 K": 0.46, "150 K": 0.613, "200 K": 0.716, "250 K": 0.788, "300 K": 0.839, "400 K": 0.901, "500 K": 0.936, "600 K": 0.956}}, "dielectric_response": {"method": "Perturbation theory in r²SCAN+rVV10 by our DFT code, on a shifted 2×2×2 mesh, with the ions' part from the harmonic modes at Γ. One soft mode can dominate that part in a cell.", "known_error": "These weren't themselves checked against measurements. In 356 oxide cells both constants were a median 2% above those of a method in VASP, whose static constant erred by about 25% against measured oxides. That one was 1.6 to 1.8 times too high for five of nine films with much La or Zr, and only 0.4 to 0.6 of the four highest measured constants, those of Nb₂O₅, SrTa₂O₆, LaLuO₃ and a bismuth borate.", "electronic_dielectric_constant": 4.06, "static_dielectric_constant": 13.5, "mean_born_charges_e": {"Ga": 3.07, "In": 3.24, "O": -2.07, "Sn": 4.07}}, "run_times": ["r²SCAN+rVV10 relaxation, perturbation theory with a field and Allen–Feldman sums in our DFT code (96 atoms): 680 s on 16 vCPUs (AMD EPYC)."]}